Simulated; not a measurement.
{"formula": "Ni3Zn2Sn2", "space_group": "R3m", "property": "Bader charges", "method": {"name": "r²SCAN, with Bader's analysis of the density", "program": "our DFT code", "known_error": "In our tests on over 100 crystals, our DFT code's and VASP's mean charges of an element differed by 0.01 e in the median, and by about 0.3 e at most, in perchlorates, where our DFT code's match a calculation with all the electrons."}, "notes": ["Sites are numbered by element in the order of the structure's list, and are given only where an element's atoms differ by 0.05 e or more.", "A Bader charge is not an oxidation state: in a salt it's usually smaller, and in an alloy it also counts how the atoms share the space.", "Our own script averages the atoms' charges, and gives any maximum of the density on a bond between two like atoms of a non-metal or metalloid to those atoms.", "Electrons between the atoms, as in an electride, count as an atom's unless the density has a maximum there.", "The values leave out spin–orbit coupling."], "values": {"mean_charges_e": {"Ni": -0.39, "Zn": 0.27, "Sn": 0.31}, "charges_of_unlike_sites_e": {"Ni1": -0.47, "Ni2": -0.23, "Ni3": -0.46}, "mean_basin_volumes_Å3": {"Ni": 13.2, "Zn": 13.1, "Sn": 19.0}}, "structure": {"cell": {"a": 4.207, "c": 20.33}, "sites": [["Ni", "3a", 0, 0, 0], ["Ni", "3a", 0, 0, 0.2538], ["Ni", "3a", 0, 0, 0.5063], ["Zn", "3a", 0, 0, 0.1246], ["Zn", "3a", 0, 0, 0.6314], ["Sn", "3a", 0, 0, 0.382], ["Sn", "3a", 0, 0, 0.8731]], "relaxed_in": "r²SCAN", "starting_structure": "a calculated one from the Open Quantum Materials Database"}, "ground_state": {"method": "r²SCAN", "program": "our DFT code", "energy_above_hull_meV_per_atom": 30, "magnetic_order": "none"}, "run_times": {"this_property": ["Our DFT code, r²SCAN single point with Bader charges (7 atoms, 864 k-points): 29 s on 4 vCPUs (AMD EPYC)."]}}